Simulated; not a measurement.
{"material": "AlN with Li on 8.33% of the cation sites and Ti on 16.7% of the cation sites, stress-free", "series": ["AlN with n Li on cation sites and 2n Ti on cation sites, in a cell of 48 formula units, stress-free: the number n changes", "AlN with 4 Li on cation sites and 8 X on cation sites, in a cell of 48 formula units, stress-free: the element X changes"], "method": "Plane-wave PAW DFT in our DFT code, with static nuclei, in a neutral periodic cell of 48 formula units, Al36Ti8Li4N48. Structures were searched with the learned potential PET-MAD, which also proposed the steps, and relaxed on r²SCAN+rVV10's forces at the k-point (¼, ¼, ¼). Values in r²SCAN, PBEsol and LDA are each relaxed again in that functional, on its own lattice, and HSE06's are single points on the r²SCAN+rVV10 structures. Energies, gaps and charges are taken on four k-points that include Γ, after a search for lower electronic states, which also tries spin in the main method, and in the others if the gap is narrow. A gap is between the last filled and the first empty level there, a defect's included. The smooth cutoff is centred at 570 eV, or 510 eV in HSE06. The cell's size and c/a are free, and it keeps its hexagonal or cubic shape. The cations are in one fixed quasi-random arrangement. Coordinations are Hoppe's effective ones, with their weighted bond lengths. The layered structure is the wurtzite's own cell, relaxed with each column's mean buckling held at zero, so it needn't be a minimum. Rock salt and zinc blende have a quasi-random arrangement of their own. Two cells' levels are lined up by the mean electrostatic potential at their N atoms. There is no vibrational, surface or interface energy.", "known_errors": ["The checks against measurements give mean differences, for r²SCAN+rVV10 unless another method is named. Our marks were set beforehand. A value's is in brackets, and changes between compositions or stresses have to be within 50% of their size, with 80% going the right way.", "The lattice constant a, against AlScN and GaScN films: 0.8% off on 13 values (mark 1%); the changes are 31% off; 9 of 9 go the right way. This met our marks.", "The ratio c/a, against AlScN, AlBN, GaScN and ZnMgO films: 0.9% off on 20 values (mark 1.5%); the changes are 33% off; 12 of 12 go the right way. This met our marks.", "The HSE06 gap, against AlScN, AlBN, AlYN and ZnMgO films: 12% off on 13 values (mark 10%); the changes are 39% off; 7 of 8 go the right way. This missed our marks.", "The dopant's share past which rock salt is lower than wurtzite, against where it first appears in films: 33% off on 4 values (mark 25%). This missed our marks. It's 49% against 35 to 40% in AlScN, 37% against 58% in ZnMgO, and 19% against 30% in AlCrN.", "Other dopants weren't checked, nor the effects of vacancies or strain.", "VASP's r²SCAN+rVV10 differs by 1% on 7 energies (of 339 meV per formula unit on average).", "In undoped crystals, on 33 energies (of 350 meV per formula unit on average), the differences from the RPA are 3% for r²SCAN+rVV10, 5% for r²SCAN, 9% for PBEsol, 6% for LDA and 4% for HSE06.", "A doped cell's stress-free phases are searched twice, the second time harder. So a lower form may remain.", "Another quasi-random arrangement of the dopants changed 36 energies between phases by 5% on average, and 27 meV per formula unit at most."], "energy_over_the_wurtzite_phase_meV_per_formula_unit": {"layered hexagonal (held flat)": {"r²SCAN+rVV10": 73.8, "r²SCAN": 85.2, "PBEsol": 42.5, "LDA": 30.6, "HSE06": 75.6, "methods_agree_on_the_sign": "yes"}, "rock salt": {"r²SCAN+rVV10": 112.1, "r²SCAN": 155.6, "PBEsol": 33.5, "LDA": 9.1, "HSE06": 115.4, "methods_agree_on_the_sign": "yes"}, "zinc blende": {"r²SCAN+rVV10": 103.6, "r²SCAN": 103.5, "PBEsol": 96.1, "LDA": 98.7, "HSE06": 108.8, "methods_agree_on_the_sign": "yes"}}, "lowest_of_these": {"r²SCAN+rVV10": "wurtzite", "r²SCAN": "wurtzite", "PBEsol": "wurtzite", "LDA": "wurtzite", "HSE06": "wurtzite"}, "changes": {"from": "AlN, stress-free", "the layered hexagonal (held flat) phase's energy over the wurtzite phase's, in meV per formula unit": {"r²SCAN+rVV10": -143.6, "r²SCAN": -142.2, "PBEsol": -142.2, "LDA": -150.6, "HSE06": -140.3, "methods_agree_on_the_sign": "yes"}, "the rock salt phase's energy over the wurtzite phase's, in meV per formula unit": {"r²SCAN+rVV10": -188.8, "r²SCAN": -186.6, "PBEsol": -175.2, "LDA": -184.9, "HSE06": -175.0, "methods_agree_on_the_sign": "yes"}, "the zinc blende phase's energy over the wurtzite phase's, in meV per formula unit": {"r²SCAN+rVV10": 55.7, "r²SCAN": 55.2, "PBEsol": 51.6, "LDA": 53.6, "HSE06": 56.5, "methods_agree_on_the_sign": "yes"}, "the wurtzite phase's gap, in eV": {"r²SCAN+rVV10": -3.6, "r²SCAN": -3.6, "PBEsol": -3.02, "LDA": -3.34, "HSE06": -3.55, "methods_agree_on_the_sign": "yes"}, "the wurtzite phase's last filled and first empty levels, in eV": {"HSE06": [1.61, -1.94]}}, "phases": {"wurtzite": {"search": "PET-MAD relaxed 51 starts, of which 51 kept this phase, and r²SCAN+rVV10 refined 2.", "r²SCAN+rVV10": {"a_A": 3.157, "c_A": 4.959, "c_over_a": 1.571, "mean_u": 0.3859, "least_and_most_buckling_of_a_column_A": [0.38, 0.67], "volume_per_cation_site_A3": 21.41, "by_element": {"Al": {"coordination": 3.9, "bond_A": 1.889, "bader_charge_e": 2.5}, "Ti": {"coordination": 3.9, "bond_A": 1.918, "bader_charge_e": 2.04}, "Li": {"coordination": 3.9, "bond_A": 2.035, "bader_charge_e": 0.88}, "N": {"coordination": 3.9, "bond_A": 1.902, "bader_charge_e": -2.29}}}, "r²SCAN": {"a_A": 3.161, "c_A": 4.971}, "PBEsol": {"a_A": 3.165, "c_A": 4.956}, "LDA": {"a_A": 3.141, "c_A": 4.909}, "gap_eV": {"r²SCAN+rVV10": 1.29, "r²SCAN": 1.3, "PBEsol": 1.09, "LDA": 1.08, "HSE06": 2.08}}, "layered hexagonal (held flat)": {"r²SCAN+rVV10": {"a_A": 3.341, "c_A": 4.132, "c_over_a": 1.237, "mean_u": 0.5, "least_and_most_buckling_of_a_column_A": [0.0, 0.0], "volume_per_cation_site_A3": 19.97, "by_element": {"Al": {"coordination": 4.7, "bond_A": 1.949, "bader_charge_e": 2.52}, "Ti": {"coordination": 4.7, "bond_A": 1.975, "bader_charge_e": 2.06}, "Li": {"coordination": 4.8, "bond_A": 2.064, "bader_charge_e": 0.87}, "N": {"coordination": 4.7, "bond_A": 1.961, "bader_charge_e": -2.31}}}, "r²SCAN": {"a_A": 3.345, "c_A": 4.137}, "PBEsol": {"a_A": 3.349, "c_A": 4.132}, "LDA": {"a_A": 3.323, "c_A": 4.092}, "gap_eV": {"r²SCAN+rVV10": 1.11, "r²SCAN": 1.12, "PBEsol": 0.82, "LDA": 0.78, "HSE06": 1.98}, "last_filled_and_first_empty_levels'_shifts_from_the_wurtzite_phase_eV": {"HSE06": [-0.01, -0.11]}}, "rock salt": {"search": "PET-MAD relaxed 51 starts, of which 51 kept this phase, and r²SCAN+rVV10 refined 2.", "r²SCAN+rVV10": {"a_A": 4.086, "volume_per_cation_site_A3": 17.06, "by_element": {"Al": {"coordination": 5.9, "bond_A": 2.024, "bader_charge_e": 2.54}, "Li": {"coordination": 5.9, "bond_A": 2.128, "bader_charge_e": 0.88}, "Ti": {"coordination": 5.6, "bond_A": 2.033, "bader_charge_e": 2.09}, "N": {"coordination": 5.8, "bond_A": 2.034, "bader_charge_e": -2.33}}}, "r²SCAN": {"a_A": 4.091}, "PBEsol": {"a_A": 4.091}, "LDA": {"a_A": 4.056}, "gap_eV": {"r²SCAN+rVV10": 1.18, "r²SCAN": 1.19, "PBEsol": 0.84, "LDA": 0.8, "HSE06": 1.97}, "last_filled_and_first_empty_levels'_shifts_from_the_wurtzite_phase_eV": {"HSE06": [-0.45, -0.57]}}, "zinc blende": {"search": "PET-MAD relaxed 51 starts, of which 51 kept this phase, and r²SCAN+rVV10 refined 2.", "r²SCAN+rVV10": {"a_A": 4.418, "volume_per_cation_site_A3": 21.56, "by_element": {"Al": {"coordination": 3.9, "bond_A": 1.891, "bader_charge_e": 2.49}, "Li": {"coordination": 3.7, "bond_A": 2.028, "bader_charge_e": 0.87}, "Ti": {"coordination": 3.8, "bond_A": 1.912, "bader_charge_e": 2.01}, "N": {"coordination": 3.9, "bond_A": 1.903, "bader_charge_e": -2.27}}}, "r²SCAN": {"a_A": 4.424}, "PBEsol": {"a_A": 4.425}, "LDA": {"a_A": 4.388}, "gap_eV": {"r²SCAN+rVV10": 0.45, "r²SCAN": 0.47, "PBEsol": 0.27, "LDA": 0.24, "HSE06": 1.18}, "last_filled_and_first_empty_levels'_shifts_from_the_wurtzite_phase_eV": {"HSE06": [0.45, -0.45]}}}, "r²SCAN+rVV10_structure_of_the_wurtzite_phase": {"cell_A": [[9.472, 0.0, 0.0], [0.0, 10.938, 0.0], [0.0, 0.0, 9.918]], "fractional_positions": {"Al": "0.9985 0.0029 0.0043; 0.1609 0.2530 0.0007; 0.0012 0.1643 0.2537; 0.1663 0.4150 0.2491; 0.9967 0.0004 0.5018; 0.1619 0.2518 0.5080; 0.0011 0.1679 0.7501; 0.1621 0.4141 0.7491; 0.0006 0.4992 0.9972; 0.9997 0.6715 0.2499; 0.1631 0.9134 0.2488; 0.9986 0.5035 0.5024; 0.1646 0.7479 0.5096; 0.9981 0.6684 0.7483; 0.1632 0.9162 0.7438; 0.3290 0.1711 0.2496; 0.5002 0.4176 0.2511; 0.5022 0.2501 0.5045; 0.3283 0.5011 0.0106; 0.5013 0.7407 0.0091; 0.5016 0.9099 0.2505; 0.5051 0.7459 0.5038; 0.5015 0.9122 0.7418; 0.8383 0.2517 0.0010; 0.6685 0.1658 0.2542; 0.6702 0.9993 0.5029; 0.8347 0.2487 0.5033; 0.6713 0.1666 0.7460; 0.8361 0.4161 0.7502; 0.6704 0.5037 0.9994; 0.8316 0.7449 0.0082; 0.8363 0.9110 0.2520; 0.6696 0.5057 0.4997; 0.8310 0.7477 0.4992; 0.6673 0.6716 0.7468; 0.8361 0.9142 0.7462", "Ti": "0.1690 0.7462 0.9949; 0.3337 0.0002 0.0006; 0.4996 0.2514 0.9975; 0.3330 0.9999 0.4994; 0.4982 0.4181 0.7423; 0.3312 0.5037 0.4883; 0.6695 0.9953 0.9984; 0.8327 0.4184 0.2476", "Li": "0.3281 0.1691 0.7439; 0.3397 0.6686 0.2442; 0.3338 0.6711 0.7433; 0.6645 0.6727 0.2529", "N": "0.9996 0.0020 0.1939; 0.1615 0.2488 0.1927; 0.9987 0.1657 0.4433; 0.1571 0.4153 0.4399; 0.9979 0.0031 0.6929; 0.1529 0.2548 0.6922; 0.9983 0.1666 0.9438; 0.1657 0.4167 0.9425; 0.0028 0.5020 0.1894; 0.1562 0.7563 0.1822; 0.0006 0.6664 0.4421; 0.1620 0.9158 0.4412; 0.9977 0.5016 0.6929; 0.1515 0.7566 0.6958; 0.9948 0.6619 0.9409; 0.1641 0.9246 0.9398; 0.3317 0.0033 0.1971; 0.5023 0.2464 0.1931; 0.3326 0.1741 0.4427; 0.5083 0.4145 0.4438; 0.3332 0.9897 0.6858; 0.5132 0.2532 0.6941; 0.3309 0.1689 0.9584; 0.4988 0.4198 0.9425; 0.3332 0.4823 0.1965; 0.5029 0.7614 0.1864; 0.3318 0.6700 0.4578; 0.5043 0.9190 0.4429; 0.3283 0.4857 0.6803; 0.5126 0.7554 0.6909; 0.3343 0.6615 0.9538; 0.5006 0.9165 0.9375; 0.6692 0.0027 0.1916; 0.8343 0.2455 0.1929; 0.6677 0.1660 0.4444; 0.8333 0.4155 0.4440; 0.6695 0.0017 0.6957; 0.8339 0.2504 0.6940; 0.6722 0.1671 0.9426; 0.8342 0.4150 0.9434; 0.6668 0.4841 0.1862; 0.8443 0.7549 0.1911; 0.6689 0.6655 0.4549; 0.8331 0.9173 0.4438; 0.6721 0.5005 0.6940; 0.8350 0.7513 0.6930; 0.6690 0.6654 0.9404; 0.8375 0.9143 0.9415"}}, "run_times": ["one phase's search with PET-MAD, and its r²SCAN+rVV10 relaxations in our DFT code, 6 runs (96 atoms): 110 to 421 s each on 8 vCPUs (AMD EPYC 9755, Intel Xeon).", "one route's r²SCAN+rVV10 relaxations and elastic bands in our DFT code, with starts and steps from PET-MAD (96 atoms): 655 s on 8 vCPUs (AMD EPYC 9755).", "r²SCAN+rVV10 single points in our DFT code, with a search for lower electronic states and Bader charges (96 atoms): 868 s on 8 vCPUs (AMD EPYC 9755).", "the phases, bands and saddle relaxed again in r²SCAN, in our DFT code, with steps from PET-MAD (96 atoms): 454 s on 8 vCPUs (AMD EPYC 9755).", "r²SCAN single points in our DFT code, with a search for lower electronic states (96 atoms): 475 s on 8 vCPUs (AMD EPYC 9755).", "the phases, bands and saddle relaxed again in PBEsol, in our DFT code, with steps from PET-MAD (96 atoms): 304 s on 8 vCPUs (AMD EPYC 9755).", "PBEsol single points in our DFT code, with a search for lower electronic states (96 atoms): 204 s on 8 vCPUs (AMD EPYC 9755).", "the phases, bands and saddle relaxed again in LDA, in our DFT code, with steps from PET-MAD (96 atoms): 401 s on 8 vCPUs (AMD EPYC 9755).", "LDA single points in our DFT code, with a search for lower electronic states (96 atoms): 287 s on 8 vCPUs (AMD EPYC 9755).", "HSE06 single points in our DFT code, with a search for lower electronic states (96 atoms): 109 s on one H100."]}